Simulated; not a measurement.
{"formula": "MgBeSe2", "space_group": "I-42d", "property": "point defect", "of": {"defect": "Mg vacancy"}, "method": {"name": "r²SCAN supercell at one k-point, searched from several starting structures in PBEsol, corrected for its size, and set against HSE06's band edges", "program": "VASP 6.6.1, with our DFT code for the band edges and the permittivity, and pydefect 0.10.1 for the correction", "known_error": "This sort of defect wasn't checked systematically, but donors' levels deeper than 0.1 eV were 0.4 eV from measured ones on average, and anion vacancies' 0.6 eV, and localised holes were up to 0.8 eV too deep; formation energies were 0.5 eV off for Schottky and Frenkel pairs, nearly all in halides, and a like calculation of neutral oxygen vacancies was 0.8 eV off."}, "notes": ["Charges from +4 to −2 were calculated, in a supercell of 48 atoms whose images lie 10.4 Å apart. There, at one mean-value k-point, away from Γ, VASP relaxed 42 defect structures with PBEsol, and then, with r²SCAN, the best at each charge that the defect held. A relaxation stops, often at its first step in the second functional, once it is predicted to gain under 4 meV more in the first or 8 meV in the second, and that gain is counted. One that runs out of steps may have up to 50 meV left. The size correction (after Kumagai and Oba) uses a static permittivity of 7.5 to 7.7 by axis.", "The remaining notes are on the crystal's structure and ground state.", "The gap in r²SCAN is typically 20 to 30% too narrow, by our tests."], "caution": "Some of these results are doubtful; see the notes after them.", "values": {"host_band_gap_eV": 3.65, "stable_charges": [2, 0, -1, -2], "further_charges_may_be_stable": true, "transition_levels": [{"charges": "+2/0", "above_valence_band_eV": 0.71, "below_conduction_band_eV": 2.94}, {"charges": "0/-1", "above_valence_band_eV": null, "below_conduction_band_eV": null}, {"charges": "-1/-2", "above_valence_band_eV": 1.79, "below_conduction_band_eV": 1.86, "kind": "hole localised at the defect"}], "formation_energy_with_fermi_level_at_valence_band_top_eV": {"+2": 0.72, "0": 2.14, "-1": 2.86, "-2": 4.65}, "formation_energy_with_fermi_level_in_mid_gap_eV": 1.0, "growth_for_these_energies": {"favours_the_defect": "most", "chemical_potentials_from_elements_at_0_K_eV": {"Mg": -2.91}, "in_equilibrium_with": ["the phases into which the crystal would decompose, in its place", "solid MgSe from the Materials Project", "solid MgSe₂ from the Materials Project"]}, "opposite_growth": {"chemical_potentials_from_elements_at_0_K_eV": {"Mg": -1.07}, "in_equilibrium_with": ["the phases into which the crystal would decompose, in its place", "elemental Be", "solid BeSe from the Materials Project", "solid MgSe from the Materials Project"], "adds_to_formation_energy_eV": 1.84}, "unpaired_electrons": {"+2": 0, "0": 0, "-1": 1, "-2": 0}, "capture_of_a_carrier": {"charge_before": -1, "captures": "electron", "zero_phonon_line_eV": 1.86, "relaxation_energy_eV": 0.47, "mean_phonon_energy_meV": 44, "huang_rhys_factor": 10.7, "classical_barrier_to_nonradiative_capture_eV": 1.04, "emission_peak_if_radiative_eV": 1.39, "emission_width_at_300_K_eV": 0.41}}, "structure": {"cell": {"a": 5.644, "c": 10.715}, "sites": [["Mg", "4a", 0, 0, 0], ["Be", "4b", 0, 0, 0.5], ["Se", "8d", 0.2962, 0.25, 0.125]], "relaxed_in": "r²SCAN", "starting_structure": "a calculated one from the Alexandria database"}, "ground_state": {"method": "r²SCAN", "program": "our DFT code", "energy_above_hull_meV_per_atom": 44, "magnetic_order": "none"}, "notes_on_the_results": {"notes": ["Aligned by the mean electrostatic potential, HSE06's valence-band top lies 0.34 eV below r²SCAN's, and its conduction-band bottom 0.06 eV above r²SCAN's, whose gap is 3.26 eV with the supercell's settings. Unless it is said below, a deep level stays put while those edges move, so its depth changes by that edge's shift.", "The level (+2/0) is where those two charges cross, but the charge +1 may be stable between them, since no state was found that holds its electron, but with a calculated band mass of 0.39 free-electron masses that would be bound too tightly for a hydrogen-like model. The charge of 0 may not be stable at all, since the state at a charge of +1 may lie lower. The level (0/−1) isn't settled, since if the localised hole comes out too deep, it comes out too near the valence band. The crossing (0/−2) doesn't depend on that, and lies 1.26 eV above the valence-band top. At the level (−1/−2) the hole is localised on a single Se (one with 2 Be and 1 Mg neighbours). Its energy is taken from the orbital that it empties, in the distorted cell with that orbital filled, since r²SCAN would spread it out, and moves with the valence-band top from r²SCAN to HSE06.", "At a charge of −2, its 4 nearest Se (at first 2.57 Å away) move about 0.05 Å inwards. At a charge of 0, one Se atom nearby moves 1.2 Å, and then has 1 Be at 2.34 Å, 1 Se at 2.45 Å and 1 Mg at 2.64 Å. At a charge of +2, one Se atom nearby moves 3.1 Å, into the empty site, and then has 3 Se at 2.49 to 2.67 Å. At a charge of −1 the defect has the localised hole. 67% of its orbital is on one Se, with 9% on another Se nearby. The first Se's 2 bonds to Be, of 2.20 Å, lengthen by 0.09 Å, and its bond to Mg, of 2.50 Å, lengthens by 0.10 Å. The Se moves 0.23 Å relative to those neighbours.", "These energies put the crystal 44 meV per atom above its competing phases of other formulas, so it is taken as level with them, which narrows the chemical potentials' range or fixes them.", "At a charge of −1 the defect can capture an electron from the conduction-band bottom, which frees 1.86 eV. The atoms then move, by 2.8 amu^½ Å in mass-weighted distance, and give 0.47 eV to phonons, so the emission peaks at 1.39 eV. Of that relaxation, 0.13 eV is the correction for the cell's size, mostly for the ions' polarisation beyond it. The motion and its forces are only those within the cell. By the forces that set off that motion, the phonons' mean energy is 44 meV, and so the Huang–Rhys factor is 11. That makes the band 0.34 eV wide at half its height in the cold, and 0.41 eV at 300 K. The two states' parabolas cross 1.0 eV up, which is the classical barrier to capture without light. Any error in HSE06's gap passes into these energies. Stiff modes rule the phonons' mean energy, so the Huang–Rhys factor is a lower bound. In our tests in GaN, this method's emission peaks were 0.15 to 0.9 eV too low.", "At a charge of +4 and +2 at least one starting structure didn't settle, or rearranged the whole cell, and is left out. At a charge of 0 or above, the vacancy's holes can bond the anions around it in many ways. So further starting structures brought those anions together, or moved one towards the empty site. The most promising new structures, if any, were also relaxed in r²SCAN, and count where it finds them clearly lower. A still lower one isn't ruled out.", "These further numbers aren't settled. A state at a charge of +1 isn't counted, since this method can't put a further, loosely held hole on the same footing as the trapped first one. If it is counted, then by r²SCAN's own states, at +4, +3, +2, +1, 0, −1 and −2, without the trapped one, the metastable (+2/+1) lies 0.99 eV above the valence-band top.", "These numbers aren't settled, and are only for information. Counted from the valence-band top, the runs put the level (0/−1) at 0.72 eV.", "With the Fermi level less than 1.32 eV below the conduction-band bottom its energy is below zero, so it would form until it had pushed the Fermi level back.", "At a charge of +2 it has in effect become Se on Mg's site beside a vacancy of Se. No barrier to that change was calculated, so a plain vacancy may persist, with other levels. Only the nearest neighbours are listed, so longer bonds may be left out. HSE06 often makes so wide a gap too narrow, by a few tenths of an eV or, in the widest, by over 2 eV, so levels may lie further from one edge or both than is given, and one just inside the true gap may be missed. The edges' error also passes into the formation energies of charged states, and of those with a shallow or localised carrier."]}, "run_times": {"this_property": ["Our DFT code, r²SCAN single point (8 atoms, 75 k-points): 3 s on 4 vCPUs (Intel Xeon 6975P-C).", "Our DFT code, HSE06 single point with band energies (8 atoms, 32 k-points, bands at 1 k-point): 23 s on 16 vCPUs (AMD EPYC).", "Our DFT code, r²SCAN single point with band energies (8 atoms, 5×5×5 k-mesh, bands at 4 k-points): 10 s on 4 vCPUs (AMD EPYC).", "Our DFT code, r²SCAN DFPT Γ-point phonons, permittivity and Born charges with their ground state (8 atoms, 75 k-points, further k-points of its own for the field's response): 20 s on 16 vCPUs (AMD EPYC).", "pydefect, finite-size charge corrections, 48 runs: 2 to 5 s each on 4 vCPUs (AMD EPYC), summing to 2.2 min.", "Its runs, timed or not, include those on the perfect crystal, and any on an element, but not those behind its hull of competing phases."]}}